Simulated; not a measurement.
{"property": "hyperfine couplings of a paramagnetic defect, as ESR and ENDOR would see them", "host": "zinc-blende InP", "formula": "InP", "defect": "Cr on a site of In", "symbol": "Cr_In", "charge": 0, "spin_S": "3/2", "method": "Every coupling is calculated by DFT, and not measured, in the plane-wave PAW program VASP 6.6.1 (a patched build), with the tensors as in Szász, Hornos, Marsman and Gali (Phys. Rev. B 88, 075202). Each is under its method's name: the screened hybrid HSE06; DD-PBE0, an unscreened hybrid with a share of 1/ε∞ = 0.103 of exact exchange (with ε∞ from r²SCAN in our DFT code); the meta-GGA r²SCAN; or the GGA PBEsol. With less exact exchange a trapped carrier tends to spread further. The cell has 216 sites, on r²SCAN's lattice from our DFT code, with one mean-value k-point, a cutoff of 400 eV and the PAW files Cr_pv, In and P_GW. The starting structure and the spin came from an earlier search over sites, shapes and spins, in r²SCAN and HSE06 in our DFT code. HSE06 relaxed it at that spin, aiming at forces under 0.05 eV/Å. Each method was then made self-consistent at that one structure and spin, from HSE06's orbitals. To show the one k-point's error, which is probably smaller in the hybrids, PBEsol was also run on a 2×2×2 Monkhorst–Pack mesh. The contact term includes VASP's perturbative term for the core's polarisation at Cr, which VASP finds with a GGA's potential in every method. It leaves out the frozen core's polarisation at In and P. No quadrupole coupling is given for In, as the field gradient there depends too much on the PAW file or on spin–orbit coupling. No zero-field splitting is given, since this method can't give one for spins on heavier atoms or on separate anions. The calculation is scalar-relativistic, with no spin–orbit coupling, and so has no g shift and no orbital term. It has no vibrations either. Nuclear spins, moments and abundances are from EasySpin's table, after Stone (IAEA INDC(NDS)-0658 and 0650).", "lab_check": "For transition-metal guests' own nuclei, the method missed its check against 28 measured couplings: HSE06's median error in a coupling's size was 39%, with 8 within 30%. DD-PBE0's was 39%, r²SCAN's 51% and PBEsol's 48%. Even the 16 d³ and d⁵ ions of V to Fe, which have little orbital moment, were all too small in size in HSE06, by 30 to 57%. The 5 d⁷ and d⁸ ions of Co, Ni and Cu, whose orbital term is left out, were all too large, by 15 to 216%. For nuclei other than transition-metal guests' own, the method passed its check against 73 measured couplings of 45 centres: HSE06's median error in a coupling's size was 7%, with 65 within 30%. DD-PBE0's was 7%, r²SCAN's 10% and PBEsol's 19%. HSE06's median error in 16 measured quadrupole couplings' sizes was 8%, and 58 of 71 centres had the point group of their source's model. Signs weren't checked, and many of the measured values were read from abstracts or from others' tables. Another 8 measured centres have no finished calculation.", "known_error": "In tests in HSE06 on a few centres, the largest coupling of the atom with the most spin changed by up to 7% in a cell twice as large (5 centres, in SiC, AlN, Si₃N₄ and HfO₂), by up to 3% with a higher cutoff and finer grids (9 centres), and by under 1% when relaxed further (10). In the first two of those tests, weaker couplings changed by up to 11% and 6%. All of those were at the Γ point. For five more centres in smaller cells of InGaZnO₄, In₂O₃ and ZnO, three of them at a mean-value point, the higher cutoff and finer grids changed none by over 4%. In narrower gaps the spin reaches further, and the errors are larger: for Se⁺ in Si, in PBEsol, 512 sites on a mesh changed the nearest Si's coupling by about 20%, and a weaker one by over a factor of two. Each PAW file was tested on a few small radicals or free ions, against all-electron X2C in PySCF in the same functional, with the coupling's operator by our own code. Each isotope below has VASP's error in a for the worst test with s-like spin, and for the worst with pure p or d spin, whose a comes from polarisation alone, where there was such a test. Those errors are percentages of the all-electron HSE06 value, and a positive one lies on the side away from zero. With p or d spin, much of r²SCAN's and PBEsol's difference from HSE06 in a is this error in the core's treatment, so b and the atoms' spins compare the functionals more fairly. The field gradients weren't tested in that way. Quadrupole couplings of B, Zn, Ga, Ge and In may be somewhat off. Searching 47 defects again, with three times the random moves, found a state that was over 0.1 eV lower at 5 of their 154 stable charges (3%), all in oxides.", "definitions": "Couplings are for H = S·A·I, with the state's whole spin S, and include the sign of the isotope's magnetic moment. The isotropic part a is the contact term. The axial part b is half of the dipolar principal value of largest size, so an axial tensor has a + 2b along its axis and a − b across it. At g = 2, 28.0 MHz splits a line by 1 mT. Vzz is the electric field gradient's principal value of largest size, and η is |Vxx − Vyy|/|Vzz|. In the methods other than HSE06, b and Vzz are from the principal values whose axes lie nearest to HSE06's. An atom's spin is the net spin, in electrons, of all the space that is nearer to it than to any other atom, so a vacancy's is shared among its neighbours. The parts by angular momentum are those within its PAW sphere, which misses much of a diffuse orbital and can take in some of a neighbour's. Places are in Å from the defect's middle. They and the axes are in the Cartesian frame of the primitive cell below. A small v is a vacancy.", "notes": ["Spin lies in the d shell of Cr. Except in high-spin d⁵ and octahedral d³, the missing orbital term can change its couplings by up to a factor of three, or even their sign."], "structure_in_HSE06": {"in_words": "One Cr lies on a 4-fold site of In, with 4 P at 2.41 to 2.44 Å.", "atoms_as_element_x_y_z_spin": ["Cr 0.00 0.00 0.00 3.39", "P 1.44 -1.44 -1.28 -0.13", "P -1.29 -1.43 1.44 -0.13", "P 1.44 1.29 1.44 -0.13", "P -1.41 1.41 -1.40 -0.01"]}, "spin_on_all_atoms_by_element": {"HSE06": {"Cr": 3.39, "In": 0.1, "P": -0.49}, "DD-PBE0": {"Cr": 3.24, "In": 0.13, "P": -0.37}, "r²SCAN": {"Cr": 3.24, "In": 0.15, "P": -0.39}, "PBEsol": {"Cr": 3.09, "In": 0.18, "P": -0.27}, "PBEsol on the mesh": {"Cr": 3.09, "In": 0.17, "P": -0.25}}, "isotopes": {"⁵³Cr": {"I": "3/2", "γ/2π_MHz/T": -2.411, "Q_barn": -0.15, "natural_abundance_percent": 9.501, "tests_on_radicals": {"with pure d spin": {"all_electron_a_in_HSE06_MHz": 62.9, "VASP's_error_percent": {"HSE06": 1, "r²SCAN": 27, "PBEsol": 7}}}}, "³¹P": {"I": "1/2", "γ/2π_MHz/T": 17.251, "natural_abundance_percent": 100.0, "tests_on_radicals": {"with s-like spin": {"all_electron_a_in_HSE06_MHz": 1159, "VASP's_error_percent": {"HSE06": 2, "r²SCAN": -4, "PBEsol": 3}}, "with pure p spin": {"all_electron_a_in_HSE06_MHz": 131, "VASP's_error_percent": {"HSE06": 14, "r²SCAN": -21, "PBEsol": 31}}, "VASP's_error_in_b_in_HSE06_percent": -1}}, "¹¹⁵In": {"I": "9/2", "γ/2π_MHz/T": 9.386, "Q_barn": 0.77, "natural_abundance_percent": 95.71, "tests_on_radicals": {"with s-like spin": {"all_electron_a_in_HSE06_MHz": 3007, "VASP's_error_percent": {"HSE06": -1, "r²SCAN": 1, "PBEsol": 4}}, "with pure p spin": {"all_electron_a_in_HSE06_MHz": -489, "VASP's_error_percent": {"HSE06": 8, "r²SCAN": 53, "PBEsol": 2}}, "VASP's_error_in_b_in_HSE06_percent": 2}}}, "about_the_shells": "No symmetry was imposed on the runs. The approximate point group has those of the crystal's operations that keep the nearby atoms within 0.07 Å (0.2 Å in a flexible network, if its bonds match), and the main spins and their couplings within 15%, in HSE06 or on a mesh if one was run. Spins and tensors are averaged over it, since the supercell and its k-point often have less symmetry than the defect. Where they split like nuclei by more than that, the group found is too low. A shell is the nuclei of one element that lie about as far from the defect's middle and whose principal values match within about 5% of the largest, by symmetry or by chance. Its values are their mean, and its place, neighbours and axis are those of one of them. Only the defect's own atoms, those with the most spin and the most strongly coupled are given, and none that lies nearly as close to the defect's image in the next cell. The values are for one frozen structure, whose spin can be gathered on fewer atoms than ESR finds. A real centre that hops or tunnels between like distortions shows their average, and one on another of the host's sites may differ.", "approximate_point_group": "C3v", "shells": [{"nucleus": "⁵³Cr", "count": 1, "role": "the defect's own and the one with the most spin in HSE06", "place_Å": "0.00 0.00 0.00", "neighbours": "4 P at 2.41 to 2.44 Å", "spin_on_each_atom": {"HSE06": 3.394, "DD-PBE0": 3.24, "r²SCAN": 3.244, "PBEsol": 3.086, "PBEsol on the mesh": 3.087}, "spin_in_its_sphere_in_HSE06": {"s": 0.042, "p": 0.024, "d": 3.146}, "isotropic_a_MHz": {"HSE06": 14.1, "DD-PBE0": 13.1, "r²SCAN": 4.91, "PBEsol": 13.2, "PBEsol on the mesh": 13.2}, "core's_part_of_a_in_HSE06_MHz": 60.6, "axial_b_MHz": {"HSE06": -4.24, "DD-PBE0": -4.05, "r²SCAN": -3.71, "PBEsol": -3.71, "PBEsol on the mesh": -3.32}, "principal_values_in_HSE06_MHz": [18.4, 18.4, 5.65], "axis_of_b_in_HSE06": "0.58 -0.58 0.58", "quadrupole_coupling_eQVzz/h_MHz": {"HSE06": 27.9, "DD-PBE0": 25.9, "r²SCAN": 24.5, "PBEsol": 23.0, "PBEsol on the mesh": 21.6}, "η_in_HSE06": 0.0}, {"nucleus": "³¹P", "count": 3, "place_Å": "1.44 -1.44 -1.28", "from_the_nearest_atom_with_the_most_spin_Å": 2.41, "neighbours": "1 Cr at 2.41 Å and 3 In at 2.56 to 2.59 Å", "spin_on_each_atom": {"HSE06": -0.13, "DD-PBE0": -0.099, "r²SCAN": -0.103, "PBEsol": -0.07, "PBEsol on the mesh": -0.067}, "spin_in_its_sphere_in_HSE06": {"s": -0.011, "p": -0.095, "d": 0.009}, "isotropic_a_MHz": {"HSE06": -62.3, "DD-PBE0": -46.8, "r²SCAN": -53.3, "PBEsol": -41.6, "PBEsol on the mesh": -40.0}, "axial_b_MHz": {"HSE06": -13.3, "DD-PBE0": -10.8, "r²SCAN": -10.5, "PBEsol": -8.54, "PBEsol on the mesh": -8.27}, "principal_values_in_HSE06_MHz": [-88.9, -50.8, -47.2], "axis_of_b_in_HSE06": "-0.51 0.51 0.69"}, {"nucleus": "¹¹⁵In", "count": 3, "place_Å": "2.98 -2.98 0.06", "from_the_nearest_atom_with_the_most_spin_Å": 4.22, "neighbours": "4 P at 2.55 to 2.56 Å", "spin_on_each_atom": {"HSE06": 0.018, "DD-PBE0": 0.02, "r²SCAN": 0.022, "PBEsol": 0.023, "PBEsol on the mesh": 0.022}, "spin_in_its_sphere_in_HSE06": {"s": 0.008, "p": 0.014}, "isotropic_a_MHz": {"HSE06": 63.1, "DD-PBE0": 76.4, "r²SCAN": 82.0, "PBEsol": 96.2, "PBEsol on the mesh": 86.0}, "axial_b_MHz": {"HSE06": 2.71, "DD-PBE0": 2.79, "r²SCAN": 3.13, "PBEsol": 2.68, "PBEsol on the mesh": 2.63}, "principal_values_in_HSE06_MHz": [68.5, 60.5, 60.3], "axis_of_b_in_HSE06": "0.56 -0.56 0.62"}, {"nucleus": "¹¹⁵In", "count": 6, "place_Å": "-2.87 -0.04 2.94", "from_the_nearest_atom_with_the_most_spin_Å": 4.11, "neighbours": "4 P at 2.56 to 2.59 Å", "spin_on_each_atom": {"HSE06": 0.003, "DD-PBE0": 0.005, "r²SCAN": 0.007, "PBEsol": 0.008, "PBEsol on the mesh": 0.008}, "spin_in_its_sphere_in_HSE06": {"s": 0.004, "p": 0.002, "d": -0.003}, "isotropic_a_MHz": {"HSE06": 32.4, "DD-PBE0": 38.3, "r²SCAN": 42.3, "PBEsol": 46.8, "PBEsol on the mesh": 46.7}, "axial_b_MHz": {"HSE06": 0.48, "DD-PBE0": 0.46, "r²SCAN": 0.71, "PBEsol": 0.58, "PBEsol on the mesh": 0.63}, "principal_values_in_HSE06_MHz": [33.4, 32.0, 31.8], "axis_of_b_in_HSE06": "-0.68 -0.16 0.72"}, {"nucleus": "¹¹⁵In", "count": 3, "place_Å": "-2.92 2.91 0.02", "from_the_nearest_atom_with_the_most_spin_Å": 4.12, "neighbours": "4 P at 2.56 Å", "spin_on_each_atom": {"HSE06": 0.005, "DD-PBE0": 0.007, "r²SCAN": 0.006, "PBEsol": 0.009, "PBEsol on the mesh": 0.009}, "spin_in_its_sphere_in_HSE06": {"s": 0.003, "p": -0.002}, "isotropic_a_MHz": {"HSE06": 23.8, "DD-PBE0": 29.5, "r²SCAN": 29.7, "PBEsol": 36.7, "PBEsol on the mesh": 38.9}, "axial_b_MHz": {"HSE06": -0.4, "DD-PBE0": -0.18, "r²SCAN": -0.2, "PBEsol": 0.01, "PBEsol on the mesh": -0.07}, "principal_values_in_HSE06_MHz": [24.4, 24.1, 23.0], "axis_of_b_in_HSE06": "0.61 -0.61 -0.51"}, {"nucleus": "³¹P", "count": 1, "caution": "Some of these results are doubtful; see the notes after them.", "place_Å": "-1.41 1.41 -1.40", "from_the_nearest_atom_with_the_most_spin_Å": 2.44, "neighbours": "1 Cr at 2.44 Å and 3 In at 2.56 Å", "spin_on_each_atom": {"HSE06": -0.013, "DD-PBE0": -0.003, "r²SCAN": -0.004, "PBEsol": 0.004, "PBEsol on the mesh": 0.0}, "spin_in_its_sphere_in_HSE06": {"p": -0.034, "d": 0.005}, "isotropic_a_MHz": {"HSE06": 5.32, "DD-PBE0": 6.52, "r²SCAN": 3.4, "PBEsol": 2.2, "PBEsol on the mesh": -2.8}, "axial_b_MHz": {"HSE06": 1.6, "DD-PBE0": 1.85, "r²SCAN": 2.0, "PBEsol": 1.72, "PBEsol on the mesh": 1.3}, "principal_values_in_HSE06_MHz": [8.52, 3.72, 3.72], "axis_of_b_in_HSE06": "0.58 -0.58 0.58", "notes_on_the_results": {"caution": ["Between the one k-point and the mesh, PBEsol differs by over a third in this shell's largest hyperfine coupling, so every method is rough there."]}}, {"nucleus": "³¹P", "count": 3, "place_Å": "-4.40 4.40 -1.44", "from_the_nearest_atom_with_the_most_spin_Å": 6.39, "neighbours": "4 In at 2.56 Å", "spin_on_each_atom": {"HSE06": 0.002, "DD-PBE0": 0.003, "r²SCAN": 0.004, "PBEsol": 0.005, "PBEsol on the mesh": 0.003}, "spin_in_its_sphere_in_HSE06": {"s": 0.001}, "isotropic_a_MHz": {"PBEsol": 12.1, "PBEsol on the mesh": 9.47}, "axial_b_MHz": {"HSE06": 0.24, "DD-PBE0": 0.32, "r²SCAN": 0.34, "PBEsol": 0.37, "PBEsol on the mesh": 0.31}, "principal_values_in_HSE06_MHz": [6.69, 6.05, 5.88], "axis_of_b_in_HSE06": "0.49 -0.49 0.72"}, {"nucleus": "¹¹⁵In", "count": 3, "place_Å": "2.99 -5.95 3.00", "from_the_nearest_atom_with_the_most_spin_Å": 7.31, "neighbours": "4 P at 2.55 to 2.56 Å", "spin_on_each_atom": {"HSE06": 0.001, "DD-PBE0": 0.002, "r²SCAN": 0.002, "PBEsol": 0.002, "PBEsol on the mesh": 0.002}, "spin_in_its_sphere_in_HSE06": {"s": 0.001, "p": 0.001}, "isotropic_a_MHz": {"PBEsol": 10.9, "PBEsol on the mesh": 7.94}, "axial_b_MHz": {"HSE06": 0.16, "DD-PBE0": 0.16, "r²SCAN": 0.17, "PBEsol": 0.14, "PBEsol on the mesh": 0.15}, "principal_values_in_HSE06_MHz": [5.98, 5.53, 5.48], "axis_of_b_in_HSE06": "0.62 -0.49 0.62"}], "agreement_between_methods": {"about": "Each is against HSE06. The overlap is 1 − Σ|s − s′|/Σ(|s| + |s′|) over all atoms, and is 1 where their spins are the same. The counts and the mean are over the shells above that have a principal value of 5 MHz or more in HSE06, and the mean is of the changes' sizes, in the principal value whose axis lies nearest to that of HSE06's largest.", "DD-PBE0": {"overlap_of_the_atoms'_spins": 0.96, "shells_with_the_same_sign_of_a": "8 of 8", "same_strongest_shell": false, "mean_change_in_the_largest_principal_value_percent": 22}, "r²SCAN": {"overlap_of_the_atoms'_spins": 0.96, "shells_with_the_same_sign_of_a": "8 of 8", "same_strongest_shell": false, "mean_change_in_the_largest_principal_value_percent": 30}, "PBEsol": {"overlap_of_the_atoms'_spins": 0.92, "shells_with_the_same_sign_of_a": "8 of 8", "same_strongest_shell": false, "mean_change_in_the_largest_principal_value_percent": 50}}, "host_crystal": {"space_group": "F-43m", "primitive_cell_Å": ["2.9534 -2.9534 0.0000", "-2.9534 0.0000 -2.9533", "2.9534 2.9534 0.0000"], "supercell_matrix": [[-3, -6, -3], [-3, 0, 3], [-3, 0, -3]], "nearest_image_Å": 17.7}, "run_times": ["a rough start in PBEsol or PBEsol+U, an HSE06 relaxation, and the couplings in HSE06 and then in the three other methods, and in PBEsol on a mesh, in VASP (216 atoms): 42,587 s on 32 vCPUs (AMD EPYC)."]}